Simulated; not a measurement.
{"property": "core-level binding energies and their shifts (XPS)", "surface": "Ru(0001), with a quarter layer of O in hcp hollows (2×2)", "species": "SiH3(NMe2) ((dimethylamino)silane), after a reaction on the surface. It is split into C2H7NSi (bonded to the surface's Ru) and 2 × H (bonded to the surface's Ru). Within the adsorbate 2 Si–H bonds opened.", "structure_from": "r²SCAN+rVV10 in our DFT code relaxed it, after a search with a learned potential. That search was for the whole adsorbate and met this product on the way, so other products may lie lower, and the barrier to it wasn't calculated. In that functional it lies at -3.16 eV from the clean slab and the free adsorbate.", "series": ["Core levels of the products of the adsorption of the dimethylaminosilanes on Ru(0001), with a quarter layer of O in hcp hollows (2×2), changing the number of amino groups", "Core levels of the products of the adsorption of the monoaminosilanes on Ru(0001), with a quarter layer of O in hcp hollows (2×2), changing the amino group", "Core levels of the products of the adsorption of SiH3(NMe2) on metals with adsorbed O, changing the metal, with its usual cover of O", "Core levels of the products of the adsorption of SiH3(NMe2) on the metals, nitrides and oxides that meet in selective deposition, changing the surface", "Core levels of the products of the adsorption of SiH3(NMe2) on Ru(0001), changing how the surface is ended"], "slab": "The slab was cut from the bulk crystal, with 4 atomic layers. The lowest 2 are held at the bulk's places. Here its cell has 64 Ru, 4 O, Si, 9 H, 2 C and N in all, on 1.01 nm², which makes 0.99 of the added species per nm².", "definition": "A binding energy is the energy that takes one electron out of that atom's core shell, with the other electrons relaxed and the nuclei held, as in the main line of an X-ray photoelectron spectrum (XPS). It counts from the Fermi level. For a shift from a gas, the clean face's work function is added. A shift is this line less the other, so that a positive one is a higher binding energy. Its initial-state part is the change in the depth of the shell's Kohn–Sham level without a hole, and its final-state part is the rest, which is negative where the hole is better screened. Satellites, multiplets and vibrations are left out.", "method": "Plane-wave PAW DFT in VASP 6.6.1, in r²SCAN, RPBE and PBEsol, all on that one structure, with a cutoff of 450 eV, real-space projectors, Gaussian smearing of 0.15 eV, a shifted 3×3 mesh, and the Coulomb kernel cut off across the vacuum. The PAW files are Ru, O, Si_GW, H, C and N_GW. Each energy is the difference of two self-consistent total energies, with and without the hole (ΔSCF). The hole is spherical and has no spin, and the rest of the core is frozen. The runs have no spin. The electron goes to the Fermi level. Our own classical correction, for a charge and its mirror image with the calculated dipole, takes out the repulsion of the hole's periodic images. Charges are Bader's, from critic2, and count the hole's own. They're only a rough guide to a shift, since a hole makes its atom's basin swell, and the border between two atoms of one element moves easily. So a species' gain of Bader electrons overstates what the hole draws from the slab, most of all where its atom is bonded to the surface. A bond here is a distance within about 0.4 Å of the sum of two covalent radii. For H that is 0.3 Å, but one of the species' that bridges to the surface stays bonded until it's about a fifth further off than in the free molecule.", "scale": "The calculation gives only differences, so each functional is made to match one measured line of each element, which no shift depends on: Si 2p3/2 at 107.1 eV in SiH4 gas (our estimate from the 107.3 eV that Ozaki et al., 2016 give for Si 2p, which we take for the doublet's centre); N 1s at 405.52 eV in NH3 gas (as given by Jana and Herbert, 2023); C 1s at 290.84 eV in CH4 gas (as given by Wang and Chong, 2025); Ru 3d5/2 at 280 eV from the Fermi level in ruthenium (as given by the X-Ray Data Booklet).", "known_errors": "Our lab check was on faces of metals, clean and with atoms or small molecules. r²SCAN missed 19 measured shifts of the substrate's own top atoms by 0.07 eV on average, or 20% of their mean size (RPBE by 0.06 eV and PBEsol by 0.06 eV), and by 0.1 at most, and had the right sign in 15 of the 15 of 0.2 eV or more. It missed 34 binding energies by 0.20 eV on average, or 0.05% (RPBE by 0.26 eV and PBEsol by 0.27 eV), and by 0.7 at most. In a change of those from one species or surface to another it missed by 0.29 eV, or 23% of the changes' mean size. That met our own marks. It had no case like this one, with such a species on this sort of substrate, so these values' errors may be larger. On the molecules by which we chose the PAW files, r²SCAN's shifts differed on average from those of all-electron PySCF, whose whole core relaxes, by 0.18 eV for Si (7%; 6 molecules; 0.11 eV in the final-state part alone), 0.04 eV for N (1%; 8 molecules; 0.02 eV in the final-state part alone), 0.05 eV for C (1%; 10 molecules; 0.03 eV in the final-state part alone) and 0.34 eV for Ru (5%; 3 molecules; 0.07 eV in the final-state part alone). In tests on Al, Cu or Ru, a line moved by 0.02 eV on average and 0.07 at most with the holes twice as far apart, at the same coverage (6 holes, in PBEsol); by 0.01 eV on average and 0.02 at most with a finer k-mesh (6 holes, in PBEsol); by 0.04 eV on average and 0.14 at most with a cutoff of 600 eV and exact projectors (6 holes, in r²SCAN). At the top of a tall species the holes' distance moved one by 0.11 eV. No thicker slab of a metal was tested. No shift of a surface species from a free molecule was checked against measurements, and such a one also has the error of the face's vacuum level. The lines are for this coverage, and include the field of the species in the other cells. In three PBEsol tests outside metals, a quarter of the coverage moved a line by 0.14 to 0.37 eV, or 14 to 27% of the species' change to the vacuum level. A line also depends on its structure: bonds 0.02 Å shorter moved one molecule's Hf 4f by 0.22 eV.", "substrate": {"about": "Its own lines are of a hole in a supercell of 96 atoms of the bulk crystal, at the slab's calculated lattice. The scales' crystals have lattices of their own, so even a pure metal's line can differ a little from the one that sets its scale.", "binding_energy_eV": {"Ru 3d5/2": {"r²SCAN": 279.99, "RPBE": 280.0, "PBEsol": 279.99}}, "clean_face's_work_function_eV": {"r²SCAN": 5.21, "RPBE": 5.02, "PBEsol": 5.3}, "work_function_with_the_species_in_r²SCAN_eV": 4.19}, "lines": [{"line": "Si 2p3/2", "atom": "Si1", "which_is": "Si in C2H7NSi, bonded to N and H, and to 3 Ru of the surface", "atoms_like_it_with_itself": 1, "bond_lengths_ang": {"N": [1.68], "H": [1.75], "surface Ru": [2.33, 2.34, 2.34]}, "height_over_the_clean_face's_outermost_heavy_atom_ang": 0.6, "binding_energy_eV": {"r²SCAN": 99.78, "RPBE": 99.82, "PBEsol": 99.87}, "shifts": [{"from": "free SiH3(NMe2)'s Si bonded to 3 H and N", "eV": {"r²SCAN": -1.72, "RPBE": -1.82, "PBEsol": -1.51}, "initial-state_part_in_r²SCAN_eV": 1.73, "final-state_part_in_r²SCAN_eV": -3.45}], "in_r²SCAN": {"bader_charge_without_and_with_the_hole_e": [1.84, 0.95], "species'_gain_of_bader_electrons_with_the_hole": 1.49, "correction_for_the_hole's_images_already_included_eV": -0.01}}, {"line": "N 1s", "atom": "N2", "which_is": "N in C2H7NSi, bonded to 2 C and Si", "atoms_like_it_with_itself": 1, "bond_lengths_ang": {"C": [1.45, 1.46], "Si": [1.68]}, "height_over_the_clean_face's_outermost_heavy_atom_ang": 2.3, "binding_energy_eV": {"r²SCAN": 398.61, "RPBE": 398.66, "PBEsol": 398.75}, "shifts": [{"from": "free SiH3(NMe2)'s N bonded to 2 C and Si", "eV": {"r²SCAN": -0.52, "RPBE": -0.63, "PBEsol": -0.45}, "initial-state_part_in_r²SCAN_eV": 1.8, "final-state_part_in_r²SCAN_eV": -2.32}], "in_r²SCAN": {"bader_charge_without_and_with_the_hole_e": [-1.58, -1.34], "species'_gain_of_bader_electrons_with_the_hole": 0.74, "correction_for_the_hole's_images_already_included_eV": -0.16}}, {"line": "C 1s", "atom": "C3", "which_is": "C in C2H7NSi, bonded to 3 H and N", "atoms_like_it_with_itself": 2, "bond_lengths_ang": {"H": [1.09, 1.09, 1.1], "N": [1.46]}, "height_over_the_clean_face's_outermost_heavy_atom_ang": 3.0, "doubt": "With a hole in every cell the work function is under 2 eV, so the species probably draws too many electrons. In one such test, putting the holes twice as far apart cut those by 30%, and the line by 0.11 eV.", "binding_energy_eV": {"r²SCAN": 285.92, "RPBE": 286.02, "PBEsol": 285.88}, "shifts": [{"from": "free SiH3(NMe2)'s C bonded to 3 H and N", "eV": {"r²SCAN": -0.42, "RPBE": -0.43, "PBEsol": -0.35}, "initial-state_part_in_r²SCAN_eV": 1.23, "final-state_part_in_r²SCAN_eV": -1.65}], "in_r²SCAN": {"bader_charge_without_and_with_the_hole_e": [0.34, -0.75], "species'_gain_of_bader_electrons_with_the_hole": 0.53, "correction_for_the_hole's_images_already_included_eV": -0.29}}, {"line": "Ru 3d5/2", "atom": "Ru4", "which_is": "surface Ru bonded to H, O and 9 Ru, and to Si of the species", "atoms_like_it_with_itself": 2, "bond_lengths_ang": {"H": [1.8], "O": [2.06], "Ru": "2.67 to 2.81", "species Si": [2.34]}, "height_over_the_clean_face's_outermost_heavy_atom_ang": -1.0, "binding_energy_eV": {"r²SCAN": 279.96, "RPBE": 279.96, "PBEsol": 279.93}, "shifts": [{"from": "the substrate's own line", "eV": {"r²SCAN": -0.04, "RPBE": -0.04, "PBEsol": -0.06}, "initial-state_part_in_r²SCAN_eV": -0.04, "final-state_part_in_r²SCAN_eV": 0.0}], "in_r²SCAN": {"bader_charge_without_and_with_the_hole_e": [0.04, -0.25], "correction_for_the_hole's_images_already_included_eV": 0.0}}, {"line": "Ru 3d5/2", "atom": "Ru5", "which_is": "surface Ru bonded to 2 H, O and 9 Ru", "atoms_like_it_with_itself": 1, "bond_lengths_ang": {"H": [1.95, 1.96], "O": [2.02], "Ru": "2.63 to 2.79"}, "height_over_the_clean_face's_outermost_heavy_atom_ang": -1.1, "binding_energy_eV": {"r²SCAN": 279.98, "RPBE": 279.98, "PBEsol": 279.97}, "shifts": [{"from": "the substrate's own line", "eV": {"r²SCAN": -0.01, "RPBE": -0.02, "PBEsol": -0.02}, "initial-state_part_in_r²SCAN_eV": 0.1, "final-state_part_in_r²SCAN_eV": -0.11}], "in_r²SCAN": {"bader_charge_without_and_with_the_hole_e": [0.33, 0.0], "correction_for_the_hole's_images_already_included_eV": 0.0}}, {"line": "Ru 3d5/2", "atom": "Ru6", "which_is": "surface Ru bonded to H and 9 Ru, and to Si of the species", "atoms_like_it_with_itself": 1, "bond_lengths_ang": {"H": [1.7], "Ru": "2.61 to 2.78", "species Si": [2.33]}, "height_over_the_clean_face's_outermost_heavy_atom_ang": -1.2, "binding_energy_eV": {"r²SCAN": 279.7, "RPBE": 279.71, "PBEsol": 279.7}, "shifts": [{"from": "the substrate's own line", "eV": {"r²SCAN": -0.3, "RPBE": -0.28, "PBEsol": -0.3}, "initial-state_part_in_r²SCAN_eV": -0.4, "final-state_part_in_r²SCAN_eV": 0.1}], "in_r²SCAN": {"bader_charge_without_and_with_the_hole_e": [-0.13, -0.41], "correction_for_the_hole's_images_already_included_eV": 0.0}}, {"line": "Ru 3d5/2", "atom": "Ru7", "which_is": "surface Ru bonded to H and 9 Ru", "atoms_like_it_with_itself": 2, "bond_lengths_ang": {"H": [1.88], "Ru": "2.56 to 2.72"}, "height_over_the_clean_face's_outermost_heavy_atom_ang": -1.2, "binding_energy_eV": {"r²SCAN": 279.53, "RPBE": 279.55, "PBEsol": 279.55}, "shifts": [{"from": "the substrate's own line", "eV": {"r²SCAN": -0.46, "RPBE": -0.45, "PBEsol": -0.44}, "initial-state_part_in_r²SCAN_eV": -0.4, "final-state_part_in_r²SCAN_eV": -0.06}], "in_r²SCAN": {"bader_charge_without_and_with_the_hole_e": [0.04, -0.26], "correction_for_the_hole's_images_already_included_eV": 0.0}}], "agreement_of_the_functionals": {"shifts_whose_sign_they_agree_on": 5, "shifts_whose_sign_they_disagree_on": 0, "other_shifts_within_0.1_eV_of_zero_in_one_or_more": 2, "their_mean_span": "0.09 eV, or 19% of the shifts' mean size"}, "clean_face's_top_atoms'_binding_energies_in_r²SCAN_eV": ["Ru bonded to O and 9 Ru, 1.1 Å deep: 280.10", "Ru bonded to 9 Ru, 1.2 Å deep: 279.49", "Ru bonded to 12 Ru, 3.2 Å deep: 280.20"], "structure": {"about": "In Å, with z along the outward normal. The atoms with lines are numbered, and the rest of the species and the slab's nearest atoms follow.", "cell_ang": [[10.788, 0.0, 0.0], [-5.394, 9.343, 0.0], [0.0, 0.0, 22.0]], "atoms": ["Si1 0.00 0.00 0.00", "N2 0.09 0.06 1.68", "C3 1.21 0.73 2.33", "Ru4 1.48 -0.72 -1.66", "Ru5 2.78 1.61 -1.73", "Ru6 -1.29 -0.74 -1.79", "Ru7 4.16 -0.73 -1.86", "H -1.51 -0.87 -0.10", "C -0.89 -0.50 2.60", "H 1.75 0.02 2.97", "H 0.85 1.56 2.94", "H 1.90 1.12 1.59", "H -0.42 -1.25 3.24", "H -1.31 0.29 3.23", "H -1.70 -0.98 2.05", "H 2.85 -0.05 -0.70", "H 1.39 2.49 -0.70", "O 4.24 2.44 -0.60", "O 1.48 -2.47 -0.58", "Ru 0.12 1.65 -1.66", "Ru 4.16 -2.30 -3.89", "Ru 5.53 0.07 -3.87", "Ru 2.78 0.08 -3.88", "Ru -1.23 -2.30 -3.88", "Ru -2.61 0.08 -3.88", "Ru 1.46 2.37 -3.88", "Ru 0.14 0.08 -3.88", "Ru -2.52 -3.11 -1.78", "Ru -3.95 -0.63 -1.78", "Ru 5.42 -3.10 -1.79", "Ru 4.15 2.39 -3.91", "Ru 2.89 -3.11 -1.79", "Ru 5.58 1.57 -1.78", "Ru 1.45 3.97 -1.86", "Ru -2.68 1.59 -1.78", "Ru 0.04 -3.12 -1.78", "Ru 1.46 -2.27 -3.92", "Ru 4.15 4.04 -1.78", "O 6.83 -2.29 -0.65"]}, "run_times": ["the ground state of a slab in VASP, in PBEsol and then RPBE and then r²SCAN (81 atoms): 1,790 s on 16 vCPUs (AMD EPYC).", "a core hole of a slab in VASP, in PBEsol and then RPBE and then r²SCAN, 7 runs (81 atoms): 1,645 to 2,534 s each on 16 vCPUs (AMD EPYC, Intel Xeon)."]}